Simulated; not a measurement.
{"subject": "Segregation of O as an interstitial to the (211) twin boundary of MoSi2 (C11b)", "series": ["Guests as interstitials at the (211) twin boundary of MoSi2 (C11b), in which the guest changes", "O as an interstitial at the grain boundaries of MoSi2 (C11b), in which the boundary changes"], "method": "Plane-wave PAW r²SCAN, at a cutoff of 540 eV, with no spin–orbit coupling, zero-point energy or entropy. The periodic cell has 162 sites and one guest for every 0.85 nm² of the boundary, 8.4 Å from its images. Its size is fixed, and its second boundary, whose atoms are held, is 12.9 Å away. The learned potential PET-MAD proposed forms at the boundary from 78 starts. r²SCAN relaxed 6 of those forms, mostly the likeliest to be lowest. The perfect crystal, in a cell of 81 sites, was searched likewise. Throughout, the perfect crystal included, the guest is an added atom. It may prefer another sort of site, which isn't compared here. A guest beside a vacancy wasn't tried, and a large one may lie lower there. Relaxations ran to 0.015 eV/Å, looser than the program's default, on 4 k-points with a Gaussian smearing of 0.25 eV. Each energy is a single point on 27 k-points, at a smearing of 0.15 eV, with a search for lower electronic states, extrapolated to no smearing. In those the program solves a few k-points and interpolates to the rest, which isn't its default, and the search's trials take a coarser mesh. The other cells' meshes are about as dense. The other methods are such single points on r²SCAN's lowest structures, scaled to their own volume of MoSi2: PBEsol (510 eV, lengths × 0.9978) and RPBE (510 eV, lengths × 1.0101). Neighbours are an element's atoms up to 1.25 times as far as its nearest. A segregation energy is a form's energy less that of the guest's lowest form in the perfect crystal, so a negative one means that the boundary binds it. The perfect crystal's lowest form was also relaxed in r²SCAN in a cell of 432 sites. That changes its lowest energy by -0.08 eV in r²SCAN, -0.08 eV in PBEsol and -0.08 eV in RPBE, and the segregation energies count from there. Whether the guest would dissolve or precipitate isn't tested.", "known_errors": "In our tests on 6 cases in conducting compounds, twice the area moved the lowest segregation energy by 0.03 eV on average (3% of the mean size, and at most 0.05 eV), and the change in the work of separation by 0.02 eV on average (2% of the mean size, and at most 0.03 eV). Harder searches on other potentials found a form over 0.05 eV lower, in the bulk or at the boundary, in 1 of 20 random cases, and on the faces in 1 of 20. The wider cells were of NiAl, RuAl and TiN, the searches were in those, ZrN and TaN, and neither had a silicide or an antisite. An added guest in a conducting compound has many forms. In MoSi2 and WSi2 a defect's energy can converge slowly with the cell's size. So a weak binding's sign may differ at a lower coverage. ", "lab_check": "Too few measurements could be compared to pass or fail our segregation energies in conducting compounds. Against the only one, a loosely measured free energy in NiAl, r²SCAN bound the guest too strongly, by 438% of the measured size.", "clean_boundary": {"method": "r²SCAN", "crystal": "C11b", "disorientation_deg": 42.11, "energy_J_m2": 1.551, "excess_volume_A": 0.22, "work_of_separation_J_m2": 3.24, "roomiest_hole_radius_A": 2.23, "roomiest_hole_radius_in_the_bulk_A": 1.73, "repeat_in_coincidence_cells": 1, "found_by": "A search of 886 trials on interatomic potentials, ranked by the learned PET-MAD, varied the grains' slide, the boundary's number of atoms and its repeat, at the crystal's composition. r²SCAN relaxed the lowest candidates, and this is the lowest of those that ended soundly, or the simplest that ties with it."}, "doubts": ["Some of these results are doubtful; see the notes after them."], "in_the_perfect_crystal": [{"form": "interstitial", "r²SCAN": {"nearest_site_of_the_clean_cell_A": 1.65, "guest_to_neighbours_A": {"Si": [1.79, 1.79], "Mo": [2.04, 2.04]}, "guest_Voronoi_volume_A3": 8.7, "largest_move_of_the_host_A": 0.22, "guest_Bader_charge_e": -1.67}}, {"form": "interstitial", "r²SCAN": {"nearest_site_of_the_clean_cell_A": 1.19, "guest_to_neighbours_A": {"Si": [1.6, 1.74], "Mo": [1.98]}, "guest_Voronoi_volume_A3": 9.4, "largest_move_of_the_host_A": 0.45, "guest_Bader_charge_e": -1.73, "above_the_lowest_eV": 0.14}}], "at_the_boundary": [{"form": "interstitial, on the plane", "such_places_per_nm2": 3.51, "r²SCAN": {"nearest_site_of_the_clean_cell_A": 1.16, "guest_to_neighbours_A": {"Si": [1.64, 1.71], "Mo": [2.04]}, "guest_Voronoi_volume_A3": 10.8, "largest_move_of_the_host_A": 0.52, "guest_Bader_charge_e": -1.71, "segregation_energy_eV": -2.13}}, {"form": "interstitial, on the plane", "such_places_per_nm2": 3.51, "r²SCAN": {"nearest_site_of_the_clean_cell_A": 0.96, "guest_to_neighbours_A": {"Si": [1.62], "Mo": [2.01, 2.08]}, "guest_Voronoi_volume_A3": 11.2, "largest_move_of_the_host_A": 0.84, "guest_Bader_charge_e": -1.51, "segregation_energy_eV": -2.12}}, {"form": "interstitial, 1.1 Å from the plane", "such_places_per_nm2": 7.03, "r²SCAN": {"nearest_site_of_the_clean_cell_A": 1.07, "guest_to_neighbours_A": {"Si": [1.69], "Mo": [2.05, 2.2]}, "guest_Voronoi_volume_A3": 10.8, "largest_move_of_the_host_A": 0.65, "guest_Bader_charge_e": -1.42, "segregation_energy_eV": -1.89}}, {"form": "interstitial, 1.1 Å from the plane", "such_places_per_nm2": 7.03, "r²SCAN": {"nearest_site_of_the_clean_cell_A": 1.39, "guest_to_neighbours_A": {"Si": [1.8, 1.81], "Mo": [2.09, 2.18]}, "guest_Voronoi_volume_A3": 11.0, "largest_move_of_the_host_A": 0.52, "guest_Bader_charge_e": -1.59, "segregation_energy_eV": -1.82}}, {"form": "interstitial, on the plane", "such_places_per_nm2": 3.51, "r²SCAN": {"nearest_site_of_the_clean_cell_A": 1.57, "guest_to_neighbours_A": {"Si": [1.76, 1.76], "Mo": [2.21, 2.35]}, "guest_Voronoi_volume_A3": 10.1, "largest_move_of_the_host_A": 0.69, "guest_Bader_charge_e": -1.68, "segregation_energy_eV": -1.68}}, {"form": "interstitial, 1.5 Å from the plane", "such_places_per_nm2": 7.03, "r²SCAN": {"nearest_site_of_the_clean_cell_A": 1.6, "guest_to_neighbours_A": {"Si": [1.76, 1.76], "Mo": [2.05, 2.13]}, "guest_Voronoi_volume_A3": 10.0, "largest_move_of_the_host_A": 0.52, "guest_Bader_charge_e": -1.65, "segregation_energy_eV": -1.42}}], "lowest_form": {"segregation_energy_eV": {"r²SCAN": -2.13, "RPBE": -1.81}, "agreement": "The methods agree on the sign. In r²SCAN and RPBE the boundary binds the guest. They span 0.32 eV, or 15% of the largest."}, "cohesion": {"method": "The cell is parted at the weakest cut that was found for the clean boundary (others may be as weak) by 13 Å of vacuum, with a dipole correction, and relaxed. The change in the work of separation is the guest's energy on the faces less that in its lowest form at the boundary (Rice and Wang's measure), so a positive one strengthens it and a negative one embrittles it. This is ideal brittle parting, with no plasticity, and it matters only as far as the guest gathers there. r²SCAN relaxed 5 of the potential's forms on the faces.", "lab_check": "Too few measurements could be compared to pass or fail our changes to cohesion in conducting compounds. r²SCAN had the right sign for 0 of 2 guests that mechanical tests find to strengthen NiAl's boundaries, or for 2 of 2 with the guest left where the cut finds it. No other compound was checked.", "with_the_guest_in_its_lowest_form_on_or_just_under_either_face": {"form": "added, 1.0 Å beyond the outermost plane of a face that ends in Mo and Si", "r²SCAN": {"guest_to_neighbours_A": {"Si": [1.63], "Mo": [2.02]}, "largest_move_of_the_host_A": 0.2, "guest_Bader_charge_e": -1.42, "change_in_work_function_eV": 0.23, "segregation_energy_eV": -4.96}, "change_in_work_of_separation_eV_per_guest": {"r²SCAN": -2.83, "RPBE": -3.0}, "at_this_coverage": {"r²SCAN": {"J_m2": -0.53, "percent_of_the_clean_work": -16.4}}, "agreement": "The methods agree on the sign. In r²SCAN and RPBE it lowers the work of separation of the boundary. They span 0.17 eV, or 6% of the largest."}, "with_the_guest_left_where_that_cut_finds_it": {"form": "added, 0.3 Å beyond the outermost plane of a face that ends in Mo and Si", "r²SCAN": {"guest_to_neighbours_A": {"Si": [1.71, 1.83]}, "largest_move_of_the_host_A": 0.47, "guest_Bader_charge_e": -1.6, "change_in_work_function_eV": -0.09, "segregation_energy_eV": -4.04}, "change_in_work_of_separation_eV_per_guest": {"r²SCAN": -1.9, "RPBE": -1.98}, "at_this_coverage": {"r²SCAN": {"J_m2": -0.36, "percent_of_the_clean_work": -11.0}}, "agreement": "The methods agree on the sign. In r²SCAN and RPBE it lowers the work of this parting, which isn't the easiest. They span 0.08 eV, or 4% of the largest."}}, "structure": {"about": "The lowest form at the boundary, relaxed in r²SCAN, in Å, from the guest outwards. The boundary is normal to z.", "cell": [[9.307, 3.974, 0.0], [-2.864, 7.948, 0.0], [0.0, 0.0, 25.791]], "atoms": "O 0.00 0.00 0.00; Si -0.79 1.44 0.01; Si 1.67 -0.33 0.01; Mo -0.54 -1.97 0.01; Si 0.34 -0.91 -2.58; Si 0.34 -0.91 2.59; Mo 1.78 2.23 0.01; Si -2.56 -0.68 -1.23; Si -2.56 -0.68 1.25; Si 2.46 0.59 -2.01; Si 2.46 0.59 2.03; Mo 0.34 1.70 -2.97; Mo 0.34 1.70 2.99; Mo 2.44 -2.04 -1.58; Mo 2.44 -2.03 1.60; Mo -2.58 1.93 -1.60; Mo -2.58 1.93 1.62; Si -0.30 3.40 -1.28; Si -0.30 3.40 1.29; Si -1.78 0.30 -3.41; Si -1.78 0.30 3.43; Si 0.29 -3.42 -1.97; Si 0.29 -3.42 1.99; Mo -1.80 -2.28 -2.97; Mo -1.80 -2.28 2.98; Si -2.85 -3.10 0.01; Si -0.66 -4.39 0.01; Si 2.45 3.11 -2.45; Si 2.45 3.11 2.46; Si 4.66 -0.64 -1.22; Si 4.66 -0.65 1.24; Si 1.06 0.03 -4.86; Si 1.06 0.03 4.87; Si 1.43 4.91 0.01; Si -1.83 2.84 -3.86; Si 3.19 -1.13 -3.86; Si -1.83 2.84 3.88; Si -4.70 0.56 -2.01; Si 3.19 -1.14 3.87; Si -4.70 0.56 2.02; Mo 1.06 -2.54 -4.36; Si 3.69 3.62 0.01; Mo 1.05 -2.54 4.38; Mo 4.62 1.93 -1.58; Mo 4.62 1.93 1.59; Si 0.36 4.28 -3.47; Si 0.36 4.28 3.48; Si -1.11 -1.41 -5.27; Si -1.11 -1.41 5.28; Mo 3.20 1.44 -4.34; Mo 3.19 1.44 4.36; Si -3.96 -1.14 -3.86; Si -3.97 -1.14 3.87; Si -1.87 -4.85 -2.46; Si -1.87 -4.85 2.48; Mo -5.49 2.12 0.01; Si 1.04 2.57 -5.27; Si 1.04 2.57 5.28; Mo -1.10 1.17 -5.76; Mo -1.10 1.17 5.78; Mo -3.97 1.44 -4.34; Mo -3.97 1.44 4.36; Si -1.09 -3.95 -4.83; Si -1.09 -3.95 4.85; Si -3.94 -3.67 -3.43; Si -3.95 -3.67 3.45; Mo 5.34 -2.27 -2.96; Mo 5.34 -2.27 2.98; Si -3.24 -0.22 -6.22; Si -3.25 -0.22 6.24; Si 3.20 4.00 -4.84; Si 3.20 4.00 4.85; Si 1.77 -1.66 -6.69; Si 1.76 -1.66 6.71; Mo -3.25 -2.80 -5.76; Mo -3.25 -2.80 5.77; Si -1.09 3.75 -6.23; Si 3.92 -0.22 -6.22; Si 3.91 -0.22 6.24; Si -1.10 3.75 6.25; Mo 1.77 0.92 -7.16; Mo 1.77 0.92 7.17; Mo 3.91 -2.80 -5.77; Mo 3.91 -2.80 5.78; Si -0.37 -0.48 -7.65; Si -0.37 -0.48 7.66; Si -3.25 2.31 -6.69; Mo -0.38 -3.06 -7.15; Si -3.25 2.31 6.70; Mo -0.38 -3.06 7.17; Si 3.91 2.31 -6.69; Si 3.91 2.31 6.70; Si -3.25 -5.38 -5.26; Si -3.25 -5.38 5.28; Si -0.39 2.06 -8.07; Si -0.39 2.06 8.09; Si 1.78 3.50 -7.65; Si 1.77 3.50 7.66; Si -2.53 -1.91 -8.07; Si -2.54 -1.91 8.09; Mo -2.53 0.65 -8.57; Mo -2.53 0.65 8.58; Mo -5.39 0.92 -7.15; Mo -5.39 0.92 7.17; Si -2.52 -4.45 -7.65; Si -2.52 -4.45 7.66; Si 2.49 -0.74 -9.05; Si 2.49 -0.74 9.07; Si 4.63 -1.91 -8.07; Si 4.63 -1.91 8.09; Mo 2.48 -3.32 -8.57; Mo 2.48 -3.32 8.58; Si 0.31 -2.19 -9.47; Si 0.31 -2.19 9.49; Mo 4.63 0.65 -8.57; Mo 4.63 0.65 8.58; Si -2.52 3.23 -9.05; Si -2.52 3.23 9.06; Si 2.46 1.79 -9.47; Si 2.46 1.79 9.49; Mo 0.33 0.40 -9.95; Mo 0.33 0.40 9.97; Si -4.67 -0.74 -9.05; Si -4.67 -0.74 9.06; Si -1.78 -1.01 -10.45; Si -1.78 -1.01 10.47; Si -4.70 1.79 -9.47; Mo -1.82 -3.58 -9.95; Si -4.70 1.79 9.49; Mo -1.82 -3.58 9.97; Si 0.37 2.97 -10.45; Si 0.37 2.97 10.47; Mo 2.48 4.37 -9.95; Si -1.81 1.53 -10.90; Mo 2.47 4.37 9.97; Si -1.81 1.53 10.91; Si 3.21 -2.45 -10.90; Si 3.21 -2.45 10.91; Si 1.02 -1.24 -11.66; Mo 3.21 0.15 -11.32; Mo 3.21 0.15 11.34; Si 1.02 -1.24 11.68; Si 5.38 -1.01 -10.45; Si 5.38 -1.01 10.47; Si -3.95 -2.45 -10.90; Si -3.95 -2.45 10.91; Mo -3.95 0.15 -11.32; Mo 1.07 -3.82 -11.32; Mo -3.95 0.15 11.34; Mo 1.07 -3.82 11.34; Si 3.17 2.74 -11.66; Si 3.17 2.74 11.68; Si -3.99 2.74 -11.66; Si -3.99 2.74 11.68; Mo -1.02 -0.04 -12.89; Si 1.38 1.17 -12.89; Si -0.83 2.46 -12.89; Si -0.77 -2.80 -12.89; Si -2.98 -1.52 -12.89; Mo 1.13 3.94 -12.89; Si 4.18 -1.52 -12.89; Mo -3.16 -4.01 -12.89; Si -5.78 1.17 -12.89"}, "notes_on_the_results": {"doubts": ["In PBEsol, at the boundary, there's no value. Another form or spin state lies over 0.05 eV below r²SCAN's lowest there, in that method."]}, "run_times": ["relaxations with the learned potential PET-MAD, which propose the guest's sites, 3 runs (81 to 162 atoms): 119 to 617 s each on 16 vCPUs (AMD EPYC, Intel Xeon).", "r²SCAN relaxation, 32 runs (81 to 163 atoms): 50 to 1,122 s each on 8 vCPUs (AMD EPYC).", "r²SCAN single point, with a search for lower electronic states, in the DFT code, 5 runs (81 to 82 atoms): 267 to 437 s each on 8 vCPUs (AMD EPYC).", "PBEsol stresses of the perfect crystal, for its lattice, in the DFT code (3 atoms): 20 s on 16 vCPUs (AMD EPYC).", "PBEsol single point, with a search for lower electronic states, in the DFT code, 4 runs (81 to 82 atoms): 125 to 253 s each on 8 vCPUs (AMD EPYC).", "RPBE stresses of the perfect crystal, for its lattice, in the DFT code (3 atoms): 19 s on 16 vCPUs (AMD EPYC).", "RPBE single point, with a search for lower electronic states, in the DFT code, 4 runs (81 to 82 atoms): 143 to 227 s each on 8 vCPUs (AMD EPYC).", "r²SCAN single point, with a search for lower electronic states, in the DFT code, 8 runs (162 to 163 atoms): 34 to 70 s each on one H200.", "r²SCAN single point, with a search for lower electronic states, in the DFT code, 4 runs (163 to 433 atoms): 41 to 89 s each on one H100.", "PBEsol single point, with a search for lower electronic states, in the DFT code, 5 runs (162 to 163 atoms): 20 to 35 s each on one H200.", "RPBE single point, with a search for lower electronic states, in the DFT code, 4 runs (162 to 163 atoms): 24 to 32 s each on one H200.", "RPBE single point, with a search for lower electronic states, in the DFT code, 3 runs (163 to 433 atoms): 34 to 42 s each on one H100.", "rev-vdW-DF2 stresses of the perfect crystal, for its lattice, in the DFT code (3 atoms): 36 s on 16 vCPUs (Intel Xeon).", "rev-vdW-DF2 single point, with a search for lower electronic states, in the DFT code, 2 runs (81 to 82 atoms): 183 to 313 s each on 8 vCPUs (AMD EPYC, Intel Xeon).", "r²SCAN relaxation (433 atoms): 20 s on one H100.", "PBEsol single point, with a search for lower electronic states, in the DFT code, 2 runs (432 to 433 atoms): 28 to 42 s each on one H100.", "rev-vdW-DF2 single point, with a search for lower electronic states, in the DFT code, 2 runs (432 to 433 atoms): 29 to 45 s each on one H100."]}